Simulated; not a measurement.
{"formula": "Ba4LuSbO8", "space_group": "Cmmm", "property": "Mössbauer parameters", "of": {"nucleus": "121Sb"}, "method": {"name": "r²SCAN", "program": "dft", "known_error": "In our tests its isomer shifts missed 16 measured ones by 0.5 mm/s on average, and its quadrupole couplings missed 83 measured ones of various elements, three of them Sb's, by 10% in the median."}, "notes": ["The parameters are for atoms at rest. Velocities are for the γ ray of 37.13 keV. The coupling is eQVzz, for the ground level's tabulated quadrupole moment Q of −543 mb (Stone, IAEA, INDC(NDS)-0833, 2021).", "The isomer shift is against InSb, from the density at the nucleus by a straight line that is fitted to the measured shifts of 16 sites. In our tests that line put InSb itself at +0.47 mm/s, and not at zero. How well it ranks similar crystals hasn't been tested.", "Spin–orbit coupling is left out, which can move the gradients at and beside Lu and Sb. In our tests it moved some heavy elements' by next to nothing, and Bi's in Bi₂Se₃ by over half.", "Where the asymmetry is near 1, the signs and Vzz's axis say little.", "The remaining notes are on the crystal's structure and ground state.", "The gap in r²SCAN is typically 20 to 30% too narrow, by our tests."], "values": {"sites": {"Sb": {"isomer_shift_mm_per_s": 8.11, "quadrupole_coupling_mm_per_s": -0.32, "Vzz_1e21_V_per_m2": 0.72, "asymmetry": 0.87, "Vzz_axis": "along c"}}}, "structure": {"cell": {"a": 5.889, "b": 13.503, "c": 5.909}, "sites": [["Ba", "4i", 0, 0.3524, 0], ["Ba", "4j", 0, 0.1477, 0.5], ["Lu", "2a", 0, 0, 0], ["Sb", "2c", 0.5, 0, 0.5], ["O", "4i", 0, 0.1636, 0], ["O", "4j", 0, 0.3498, 0.5], ["O", "8o", 0.2596, 0, 0.2646]], "relaxed_in": "r²SCAN", "starting_structure": "a guess, made by putting other elements into another crystal's structure, and relaxing or resizing it with learned potentials"}, "ground_state": {"method": "r²SCAN", "program": "dft", "energy_above_hull_meV_per_atom": 0, "magnetic_order": "none"}, "notes_on_the_results": {"notes": ["By Löwdin's projections, Sb's valence shell holds 0.95 s and 1.81 p electrons, of which the p orbital along the axis of Vzz holds 0.60 electrons, and the two across it 0.61 each on average. These counts move charge from anions to cations, so they compare only between sites with like neighbours, and to about 0.03 electron. In our tests an imbalance of under 0.2 electron followed the gradient poorly. In a few test crystals an s electron was worth about −19 mm/s of shift, and a p electron +1."]}, "run_times": {"this_property": ["r²SCAN single point with electric field gradients (14 atoms, 200 k-points): 15 s on 4 vCPUs (AMD EPYC).", "r²SCAN single point (14 atoms, 200 k-points): 19 s on 4 vCPUs (AMD EPYC).", "Together these used 2.3 vCPU-minutes."]}}